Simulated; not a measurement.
{"material": "amorphous SiO₂/largely crystalline HfO₂ with an oxide layer of 50% Mg and 50% Nb, at 10.9×10¹⁴ cations/cm²", "family": "thinner and thicker dipole layers between amorphous silica and largely crystalline hafnia", "design": {"dopant": "Mg", "codopant": "Nb", "share": 50, "cations": 12}, "added_cations_1e14_per_cm2": {"Mg": 5.44, "Nb": 5.44}, "method": "Learned potentials made this structure. NEP89 quenched the two films, and PET-MAD relaxed them, and then, with every mass set to 25 u, melted the middle of the stack at 5000 K, held it at 3200 K for 4.5 ps, cooled it to 1400 K in 9 ps and then to 100 K, and relaxed it. r²SCAN at 500 eV (PAW, Γ point, dipole correction) then relaxed it for up to 12 steps, towards 0.12 eV/Å. Atoms tagged 0 stayed where the potentials put them, and those tagged 2 moved as one body. The undoped stacks' and crystalline oxides' values were calculated beforehand in the DFT code, with the same PAW files. A threshold shift is the vacuum step of a blank, which is the same stack with a layer of HfO₂, less this stack's. The blank's layer has as many cations as this one. What HSE06 adds to the blank is taken from a blank with eight. No cell was tested for whether bonds still join the silica to the hafnia.", "check_against_measurements": "At this dose the method failed its check. With La, Al and Y, mean shifts from the blank were 0.37 V off, where predicting no shift gives 0.29, though the three came out in the measured order. From the stack with no layer, which wasn't the check's zero, they were 0.20 V off. The measured values were interpolated or scaled from other doses, and the other elements and quantities are unchecked at this one. Measured with Mg alone, in other stacks: −0.2 V (Ritzenthaler et al., ICICDT 2015) and −0.5 V (Sato et al., VLSI Symposium 2008), both at unknown doses. No measured shift was compared for Nb.", "limits": "There is no silicon channel, gate metal or fixed charge, and the layer was put at the interface by hand. The potentials have no explicit long-range electrostatics. PET-MAD's energies favour large dipoles more than r²SCAN's do, so it probably exaggerates differences between layers. The slab's free faces can set its gap. The melt's height is fixed by an assumed volume for each oxide, which the added thickness mostly repeats.", "note": "This is one small glass. Its step scatters from glass to glass by 0.6 to 1.2 V, depending on the layer, so only the mean of many is a prediction. A state's shares are as the DFT code divides it among the atoms, and another division would give other shares.", "zero_of_the_shifts": "The blank only adds HfO₂ to HfO₂, which should shift nothing, yet its vacuum step lies 0.41 ± 0.05 V from that of the stack with no layer, for an unknown cause. So the zero of these shifts is unsure by about that much, and those from the blank were mostly more negative than the measured ones. This layer's mean shift is negative from the blank and positive from the stack with no layer, so the calculation doesn't show which way it moves a threshold.", "threshold_shift_of_all_cells_V": {"mean": -0.16, "standard_error": 0.075, "cells": 128, "mean_from_the_stack_with_no_layer": 0.25}, "r2SCAN": {"vacuum_step_hafnia_less_silica_eV": -2.394, "slab_gap_eV": 2.641, "highest_filled_state_shares": {"Si": 0.04, "O": 0.95, "Hf": 0.0, "Nb": 0.0, "Mg": 0.01}, "lowest_empty_state_shares": {"Si": 0.0, "O": 0.35, "Hf": 0.03, "Nb": 0.62, "Mg": 0.01}, "threshold_shift_V": 0.878, "largest_force_left_eV_per_angstrom": 1.12, "dopants": {"Mg": {"effective_coordination_number": 4.56, "oxygen_bond_angstrom": 2.046, "share_of_its_oxygens_on_Si": 0.24, "share_of_its_oxygens_on_Hf": 0.4}, "Nb": {"effective_coordination_number": 4.66, "oxygen_bond_angstrom": 1.931, "share_of_its_oxygens_on_Si": 0.08, "share_of_its_oxygens_on_Hf": 0.54}}, "Si_O_Si_bridges": 45, "oxygens_on_one_Si": 6, "O_O_bonds": 0}, "structure_from_the_learned_potentials": {"cell_angstrom": [10.5, 10.5, 30.0], "elements": "Si Si O O O Si O Si Si O O Si O O Si O O O O O O Si O O Si Si Si Si O O O Si O O O O Si O Si O O O O O Si O O O Si O O Si O Si O O Si O O O Si O Si O O O O O Si O Si O Hf O Hf O O O O O O O O O Hf Hf Hf Hf O O O O O O O Hf Hf Hf O O O O O Hf Hf O O O O Hf O Hf O O O Hf O Hf Hf O Hf O O Hf O O O O Hf Hf Hf O Hf O O O O O Hf O Hf O O O Nb O O Nb O O Mg O Nb O Nb O O Mg O O O O Nb O Mg O O O O O O Nb Mg O O Mg Mg", "tags": "110100111011100001001011010000100110001000000011011111000101111100111011111111111121212121222112112221222221222212122122121212212121112121111222111111111111111111111111111111111", "positions_angstrom": [[9.743, 6.274, 11.742], [5.731, 7.525, 9.425], [6.332, 1.3, 5.105], [1.527, 1.52, 13.53], [5.314, 8.679, 8.313], [4.929, 1.329, 5.959], [4.741, 2.652, 10.7], [7.71, 4.196, 10.458], [0.143, 1.338, 12.682], [9.841, 3.925, 6.832], [6.204, 4.751, 10.822], [8.343, 10.166, 13.053], [1.344, 3.529, 11.311], [1.359, 10.039, 5.352], [8.41, 9.022, 7.299], [3.289, 8.158, 5.532], [5.456, 6.79, 6.328], [8.953, 5.121, 10.926], [3.045, 9.826, 7.545], [9.927, 9.384, 6.87], [4.44, 6.675, 9.889], [8.284, 3.799, 7.294], [2.536, 1.614, 9.875], [9.951, 10.495, 13.196], [10.483, 0.13, 5.997], [2.949, 0.704, 13.632], [7.74, 1.018, 5.88], [6.879, 6.454, 7.023], [4.402, 2.863, 6.039], [0.426, 1.409, 6.867], [0.29, 1.255, 11.066], [3.821, 6.833, 6.311], [3.861, 0.31, 5.269], [3.537, 4.886, 11.656], [7.777, 3.695, 14.076], [8.003, 7.577, 6.694], [0.567, 2.962, 7.258], [3.082, 6.84, 7.79], [1.151, 2.342, 10.227], [7.867, 2.301, 6.866], [8.279, 9.181, 8.891], [9.19, 0.723, 5.126], [6.716, 6.516, 8.642], [3.444, 5.372, 5.685], [4.472, 10.071, 8.318], [1.948, 3.514, 6.684], [5.254, 3.59, 13.12], [4.48, 0.03, 9.866], [2.856, 9.693, 5.915], [9.329, 6.13, 13.282], [7.76, 2.839, 11.368], [3.438, 5.816, 8.942], [6.631, 8.074, 10.632], [8.029, 2.577, 12.947], [8.104, 3.951, 8.886], [0.556, 2.949, 8.877], [3.469, 4.04, 6.634], [2.23, 3.498, 17.242], [7.447, 10.14, 6.661], [7.976, 8.989, 14.03], [4.954, 3.992, 11.64], [3.684, 0.787, 12.219], [1.981, 5.008, 11.19], [0.884, 6.036, 11.798], [3.98, 4.497, 8.139], [5.157, 0.792, 7.493], [2.056, 5.439, 9.637], [8.142, 9.954, 11.442], [3.897, 1.295, 10.691], [7.414, 4.981, 6.598], [8.145, 8.691, 10.464], [9.314, 7.663, 10.977], [7.618, 4.72, 20.607], [8.623, 0.798, 17.468], [7.527, 9.94, 20.991], [3.23, 1.181, 17.559], [0.623, 3.989, 19.225], [2.341, 3.72, 21.26], [0.456, 9.408, 19.311], [3.906, 4.014, 19.106], [5.779, 3.628, 21.299], [6.025, 0.656, 20.826], [2.326, 9.667, 24.886], [1.871, 8.781, 17.403], [2.324, 2.983, 23.361], [9.676, 2.384, 19.448], [5.824, 8.232, 23.366], [0.305, 4.516, 17.05], [4.075, 6.828, 22.88], [0.597, 1.473, 17.996], [9.326, 9.663, 24.891], [7.574, 9.35, 23.074], [2.324, 1.607, 24.833], [9.314, 3.418, 21.192], [0.604, 6.733, 19.349], [4.077, 0.318, 24.458], [2.256, 8.0, 19.238], [9.279, 7.601, 19.438], [2.325, 6.857, 24.836], [0.575, 9.35, 23.07], [0.578, 6.83, 22.879], [9.064, 0.645, 20.419], [0.574, 4.1, 23.068], [5.825, 2.984, 23.361], [7.576, 0.316, 24.459], [2.322, 4.415, 24.887], [7.573, 6.83, 22.88], [3.795, 6.69, 18.553], [4.074, 1.579, 22.877], [7.575, 5.567, 24.459], [0.577, 1.578, 22.875], [9.325, 2.983, 23.36], [9.372, 8.71, 21.286], [5.826, 4.412, 24.89], [6.876, 4.227, 16.768], [4.074, 5.567, 24.461], [7.576, 1.579, 22.876], [5.626, 7.653, 19.311], [0.576, 5.566, 24.458], [9.325, 6.854, 24.833], [0.412, 10.321, 21.082], [4.075, 4.101, 23.073], [5.756, 8.661, 21.317], [9.325, 8.233, 23.365], [9.407, 8.496, 17.522], [4.078, 9.353, 23.069], [9.325, 1.603, 24.829], [0.972, 1.552, 20.358], [2.326, 8.233, 23.363], [4.218, 10.226, 21.005], [0.576, 0.318, 24.457], [9.373, 5.765, 16.191], [4.035, 4.92, 20.949], [5.881, 1.53, 18.096], [5.824, 9.661, 24.895], [4.468, 4.732, 16.007], [9.326, 4.413, 24.888], [2.257, 9.209, 21.168], [2.34, 2.404, 19.064], [9.271, 5.938, 20.934], [0.722, 5.231, 20.875], [5.826, 1.601, 24.828], [7.576, 4.101, 23.071], [5.822, 6.852, 24.836], [10.361, 10.159, 17.431], [4.12, 9.061, 19.367], [2.731, 9.686, 14.084], [4.74, 0.971, 16.495], [1.76, 5.949, 16.899], [5.834, 5.969, 20.398], [5.941, 3.875, 14.828], [7.06, 6.678, 15.217], [7.459, 2.317, 17.28], [7.453, 8.701, 19.441], [7.565, 5.932, 16.824], [3.57, 1.492, 14.937], [0.602, 7.712, 14.859], [5.514, 7.898, 15.669], [0.405, 3.534, 15.409], [5.106, 9.758, 16.247], [7.566, 1.082, 13.346], [9.716, 2.629, 13.043], [2.094, 8.466, 15.463], [3.61, 7.436, 15.445], [9.081, 7.511, 14.608], [7.499, 3.058, 19.336], [3.708, 1.408, 20.123], [8.082, 6.001, 18.811], [2.513, 6.283, 20.806], [6.188, 7.244, 17.459], [6.323, 1.994, 15.752], [3.38, 5.133, 17.348], [5.571, 2.292, 19.863], [9.18, 3.308, 17.612], [0.674, 10.446, 15.844], [1.573, 1.949, 15.856], [9.615, 4.405, 14.203]]}, "structure_after_r2SCAN": {"cell_angstrom": [10.5, 10.5, 30.0], "elements": "Si Si O O O Si O Si Si O O Si O O Si O O O O O O Si O O Si Si Si Si O O O Si O O O O Si O Si O O O O O Si O O O Si O O Si O Si O O Si O O O Si O Si O O O O O Si O Si O Hf O Hf O O O O O O O O O Hf Hf Hf Hf O O O O O O O Hf Hf Hf O O O O O Hf Hf O O O O Hf O Hf O O O Hf O Hf Hf O Hf O O Hf O O O O Hf Hf Hf O Hf O O O O O Hf O Hf O O O Nb O O Nb O O Mg O Nb O Nb O O Mg O O O O Nb O Mg O O O O O O Nb Mg O O Mg Mg", "tags": "110100111011100001001011010000100110001000000011011111000101111100111011111111111121212121222112112221222221222212122122121212212121112121111222111111111111111111111111111111111", "positions_angstrom": [[9.705, 6.382, 11.7], [5.717, 7.519, 9.416], [6.332, 1.3, 5.105], [1.484, 1.432, 13.412], [5.314, 8.679, 8.313], [4.929, 1.329, 5.959], [4.683, 2.624, 10.787], [7.67, 4.244, 10.428], [0.055, 1.3, 12.668], [9.841, 3.925, 6.832], [6.138, 4.735, 10.745], [8.159, 10.271, 13.064], [1.272, 3.539, 11.315], [1.359, 10.039, 5.352], [8.41, 9.022, 7.299], [3.289, 8.158, 5.532], [5.456, 6.79, 6.328], [8.85, 5.242, 10.934], [3.045, 9.826, 7.545], [9.927, 9.384, 6.87], [4.427, 6.672, 9.895], [8.284, 3.799, 7.294], [2.469, 1.564, 9.996], [9.784, 10.505, 13.215], [10.483, 0.13, 5.997], [2.936, 0.741, 13.682], [7.74, 1.018, 5.88], [6.879, 6.454, 7.023], [4.402, 2.863, 6.039], [0.426, 1.409, 6.867], [0.145, 1.272, 11.048], [3.821, 6.833, 6.311], [3.861, 0.31, 5.269], [3.482, 4.879, 11.662], [7.833, 3.887, 14.019], [8.003, 7.577, 6.694], [0.567, 2.962, 7.258], [3.082, 6.84, 7.79], [1.085, 2.329, 10.248], [7.867, 2.301, 6.866], [8.279, 9.181, 8.891], [9.19, 0.723, 5.126], [6.716, 6.516, 8.642], [3.444, 5.372, 5.685], [4.472, 10.071, 8.318], [1.948, 3.514, 6.684], [5.305, 3.728, 13.118], [4.459, 0.036, 9.87], [2.856, 9.693, 5.915], [9.342, 6.311, 13.264], [7.783, 2.915, 11.371], [3.433, 5.813, 8.935], [6.61, 8.068, 10.633], [7.991, 2.681, 12.96], [8.104, 3.951, 8.886], [0.556, 2.949, 8.877], [3.469, 4.04, 6.634], [2.213, 4.256, 17.187], [7.447, 10.14, 6.661], [7.742, 9.133, 14.096], [4.921, 4.013, 11.633], [3.708, 0.684, 12.276], [1.936, 5.003, 11.164], [0.83, 6.046, 11.748], [3.98, 4.497, 8.139], [5.157, 0.792, 7.493], [2.044, 5.428, 9.619], [7.988, 10.005, 11.463], [3.861, 1.252, 10.754], [7.414, 4.981, 6.598], [8.088, 8.752, 10.46], [9.31, 7.79, 10.978], [7.586, 5.374, 20.532], [8.644, 1.362, 17.474], [7.508, 10.615, 20.873], [3.216, 1.893, 17.446], [0.584, 4.665, 19.117], [2.323, 4.432, 21.157], [0.555, 10.086, 19.272], [3.946, 4.637, 18.979], [5.74, 4.346, 21.204], [6.012, 1.354, 20.808], [2.298, 10.533, 24.82], [1.894, 9.233, 17.397], [2.296, 3.849, 23.295], [9.677, 3.061, 19.367], [5.796, 9.098, 23.3], [0.296, 5.078, 16.919], [4.046, 7.694, 22.814], [0.626, 2.129, 17.911], [9.298, 10.529, 24.825], [7.546, 10.216, 23.008], [2.296, 2.473, 24.767], [9.34, 4.159, 21.107], [0.552, 7.37, 19.283], [4.048, 1.183, 24.392], [2.235, 8.596, 19.331], [9.21, 8.192, 19.405], [2.297, 7.723, 24.77], [0.546, 10.216, 23.004], [0.549, 7.695, 22.813], [9.062, 1.337, 20.358], [0.546, 4.966, 23.002], [5.796, 3.85, 23.295], [7.548, 1.182, 24.393], [2.294, 5.281, 24.821], [7.545, 7.696, 22.814], [3.783, 7.227, 18.646], [4.045, 2.445, 22.811], [7.547, 6.433, 24.393], [0.549, 2.444, 22.809], [9.297, 3.848, 23.294], [9.339, 9.43, 21.203], [5.798, 5.277, 24.824], [6.853, 4.663, 16.747], [4.046, 6.433, 24.396], [7.548, 2.444, 22.81], [5.611, 8.304, 19.209], [0.547, 6.432, 24.392], [9.297, 7.72, 24.768], [0.404, 11.04, 20.989], [4.047, 4.967, 23.007], [5.745, 9.372, 21.23], [9.297, 9.098, 23.299], [9.451, 9.1, 17.533], [4.05, 10.219, 23.003], [9.297, 2.468, 24.763], [0.97, 2.257, 20.287], [2.298, 9.099, 23.298], [4.21, 10.896, 20.903], [0.548, 1.183, 24.391], [9.324, 6.407, 16.184], [4.005, 5.654, 20.711], [5.873, 2.03, 18.08], [5.796, 10.527, 24.829], [4.492, 4.961, 15.969], [9.297, 5.279, 24.822], [2.254, 9.874, 21.16], [2.352, 3.101, 18.973], [9.214, 6.645, 20.93], [0.648, 5.866, 20.808], [5.798, 2.467, 24.762], [7.547, 4.967, 23.005], [5.794, 7.718, 24.77], [10.363, 10.762, 17.41], [4.088, 9.692, 19.301], [2.878, 9.77, 14.364], [4.737, 1.465, 16.423], [1.675, 6.616, 16.637], [5.847, 6.688, 20.36], [6.03, 4.372, 14.738], [6.846, 6.852, 15.135], [7.427, 2.827, 17.261], [7.43, 9.345, 19.346], [7.516, 6.389, 16.767], [3.51, 1.748, 14.856], [0.548, 8.21, 14.797], [5.613, 8.424, 15.54], [0.46, 3.988, 15.336], [5.076, 10.227, 16.268], [7.439, 1.213, 13.358], [9.682, 2.614, 13.094], [2.099, 8.534, 15.651], [3.785, 7.518, 15.731], [9.127, 7.766, 14.515], [7.5, 3.653, 19.292], [3.687, 2.062, 20.033], [8.041, 6.557, 18.785], [2.424, 6.976, 20.805], [6.218, 7.778, 17.383], [6.315, 2.423, 15.714], [3.436, 5.856, 17.09], [5.539, 2.961, 19.797], [9.161, 3.895, 17.515], [0.682, 10.953, 15.848], [1.653, 2.419, 15.915], [9.697, 4.503, 13.976]]}, "run_times": ["melt and quench of 2 cells with the learned potential PET-MAD, 64 runs (177 atoms): 2,523 to 6,088 s each on 4 vCPUs (AMD EPYC, Intel Xeon).", "r²SCAN relaxation, 128 runs (177 atoms): 108 to 919 s each on 16 vCPUs (AMD EPYC, Intel Xeon).", "HSE06 single point, 4 runs (177 atoms): 481 to 632 s each on 16 vCPUs (AMD EPYC)."]}